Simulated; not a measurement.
{"formula": "La2MgO4", "space_group": "Cmce", "property": "Bader charges", "method": {"name": "r²SCAN, with Bader's analysis of the density", "program": "our DFT code", "known_error": "In our tests on over 100 crystals, our DFT code's and VASP's mean charges of an element differed by 0.01 e in the median, and by about 0.3 e at most, in perchlorates, where our DFT code's match a calculation with all the electrons."}, "notes": ["Sites are numbered by element in the order of the structure's list, and are given only where an element's atoms differ by 0.05 e or more.", "A Bader charge is not an oxidation state: in a salt it's usually smaller, and in an alloy it also counts how the atoms share the space.", "Our own script averages the atoms' charges, and gives any maximum of the density on a bond between two like atoms of a non-metal or metalloid to those atoms.", "The remaining notes are on the crystal's structure and ground state.", "The gap in r²SCAN is typically 20 to 30% too narrow, by our tests."], "values": {"mean_charges_e": {"La": 2.09, "Mg": 1.74, "O": -1.48}, "charges_of_unlike_sites_e": {"O1": -1.52, "O2": -1.44}, "mean_basin_volumes_Å3": {"La": 18.3, "Mg": 4.3, "O": 13.8}}, "structure": {"cell": {"a": 5.51, "b": 12.469, "c": 5.601}, "sites": [["La", "8f", 0, 0.1375, 0.4891], ["Mg", "4a", 0, 0, 0], ["O", "8e", 0.25, 0.4861, 0.25], ["O", "8f", 0, 0.1776, 0.0559]], "relaxed_in": "r²SCAN", "starting_structure": "a calculated one from the Alexandria database"}, "ground_state": {"method": "r²SCAN", "program": "our DFT code", "energy_above_hull_meV_per_atom": 35, "magnetic_order": "none"}, "run_times": {"this_property": ["Our DFT code, r²SCAN single point with Bader charges (14 atoms, 200 k-points): 14 s on 4 vCPUs (AMD EPYC)."]}}